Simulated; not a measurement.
{"formula": "C9H11Cd2NO13", "space_group": "P-1", "property": "surface energy and band edges", "of": {"face": "(1 0 0)", "termination": "H (out of H2O2), with half a plane of H at 0.10 Å, HO2 (out of H2O2) at 0.30 Å and 2 O at 0.96 Å beneath it as cut"}, "method": {"name": "r²SCAN+rVV10 on a slab, with HSE06 for the band edges that are marked so", "program": "dft", "known_error": "In our tests on ten faces, ionisation energies were on average 0.4 eV off in HSE06 and 0.8 in r²SCAN, and up to 1.1 and 1.7 too low (MgO), and seven faces' affinities 0.3 and 0.4 eV off on average, and up to 0.9 and 1.2; the surface energy is untested."}, "notes": ["The cut isn't flat, but goes round some atoms.", "The cut breaks 2.1 Cd–O (2.36 Å) bonds per nm², besides 6.2 H···O (1.72 to 1.88 Å) hydrogen bonds, for the two new faces together.", "The slab is bare and stoichiometric. A learned potential (PET-OMat) chose its cut and starting positions, from which r²SCAN+rVV10 relaxed it, with its middle held. A reconstruction may have been missed.", "The remaining notes are on the crystal's structure and ground state.", "The gap in r²SCAN+rVV10 is typically 20 to 30% too narrow, by our tests."], "structure": {"cell": {"a": 8.226, "b": 8.444, "c": 11.397, "alpha": 89.91, "beta": 69.97, "gamma": 67.08}, "sites": [["N", "2i", 0.238, 0.4476, 0.0107], ["H", "2i", 0.0182, 0.2031, 0.5582], ["H", "2i", 0.0043, 0.2875, 0.4311], ["H", "2i", 0.0321, 0.0349, 0.7181], ["H", "2i", 0.1643, 0.1334, 0.682], ["H", "2i", 0.2143, 0.8496, 0.8477], ["H", "2i", 0.2107, 0.3183, 0.5037], ["H", "2i", 0.2838, 0.9035, 0.5177], ["H", "2i", 0.3846, 0.8926, 0.3705], ["H", "2i", 0.4109, 0.2546, 0.5181], ["H", "2i", 0.4097, 0.1403, 0.3154], ["H", "2i", 0.4575, 0.0095, 0.8007], ["Cd", "2i", 0.2666, 0.1987, 0.1115], ["Cd", "2i", 0.353, 0.5576, 0.4034], ["C", "2i", 0.1838, 0.6125, 0.7129], ["C", "2i", 0.2075, 0.5976, 0.8376], ["C", "2i", 0.2124, 0.2937, 0.8444], ["C", "2i", 0.2156, 0.4539, 0.9005], ["C", "2i", 0.2221, 0.7353, 0.8931], ["C", "2i", 0.2455, 0.7268, 0.0083], ["C", "2i", 0.2565, 0.5773, 0.063], ["C", "2i", 0.2599, 0.8784, 0.0643], ["C", "2i", 0.3019, 0.5493, 0.1795], ["O", "2i", 0.0219, 0.6882, 0.4781], ["O", "2i", 0.0199, 0.6735, 0.7115], ["O", "2i", 0.113, 0.9961, 0.1429], ["O", "2i", 0.1239, 0.0556, 0.6446], ["O", "2i", 0.2023, 0.2952, 0.7372], ["O", "2i", 0.2268, 0.1694, 0.9075], ["O", "2i", 0.312, 0.4119, 0.225], ["O", "2i", 0.345, 0.2932, 0.4589], ["O", "2i", 0.333, 0.6661, 0.2249], ["O", "2i", 0.3338, 0.5765, 0.6156], ["O", "2i", 0.3792, 0.8229, 0.4395], ["O", "2i", 0.4107, 0.0524, 0.2588], ["O", "2i", 0.4148, 0.8925, 0.0201]], "relaxed_in": "r²SCAN+rVV10", "starting_structure": "a measured one from the Crystallography Open Database", "slab": {"atoms": 216, "thickness_A": 21.1, "surface_cell": {"a": 8.44, "b": 11.4, "gamma": 89.9}}}, "values": {"surface_energy_J_per_m2": 0.28, "ionisation_energy_eV": 6.85, "electron_affinity_eV": 3.57, "ionisation_energy_hse06_eV": 7.53, "electron_affinity_hse06_eV": 3.19, "gap_at_face_eV": 3.28, "tensile_surface_stress_averaged_over_directions_N_per_m": 0.3, "outer_atoms_move_out_from_slab_middle_A": {"H": 0.08}}, "ground_state": {"method": "r²SCAN+rVV10", "program": "dft", "energy_above_hull_meV_per_atom": 102, "magnetic_order": "none"}, "run_times": {"this_property": ["The learned potential PET-OMat, first guess at the structure, which DFT may not use (72 atoms): 34 s on 4 vCPUs (AMD EPYC).", "The learned potential PET-OMat, screening and relaxations of candidate slabs, 5 runs: from 8 s (at most 128 atoms) to 19 min (at most 200 atoms, 8 faces) on 16 vCPUs, summing to 36 min.", "r²SCAN+rVV10 relaxation in a fixed cell, 8 runs (4 k-points, cell with vacuum): from 40 s (72 atoms, 10 steps) to 2.9 min (216 atoms, 10 steps) on 16 vCPUs (Intel Xeon), summing to 13 min.", "r²SCAN+rVV10 single point, 15 runs: from 10 s (72 atoms, 3×3×3 k-mesh) to 1.8 min (216 atoms, 6 k-points, cell with vacuum) on 16 vCPUs (Intel Xeon), summing to 9.9 min.", "r²SCAN+rVV10 single point with band energies, 5 runs: from 14 s (72 atoms, 12 k-points, bands at 1 k-point) to 3.9 min (216 atoms, 6 k-points, bands at 17 k-points, cell with vacuum) on 16 vCPUs (Intel Xeon), summing to 10 min.", "HSE06 single point with band energies (72 atoms, 12 k-points, bands at 5 k-points): 60 s on 32 vCPUs (Intel Xeon).", "HSE06 single point, 4 runs (4 k-points, cell with vacuum): from 50 s (72 atoms) to 3.9 min (144 atoms) on 16 vCPUs (Intel Xeon), summing to 9.9 min.", "Together these used 22 vCPU-hours.", "These runs were for 4 cuts of its faces together."]}}